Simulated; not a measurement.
{"formula": "CaFe3O(PO4)3", "space_group": "P2_1/m", "property": "effective masses", "method": {"name": "r²SCAN+U without spin–orbit coupling or phonons, as the bare bands' conductivity masses, averaged over each edge's carriers at 300 K", "program": "The DFT code and BoltzTraP2 26.3.1"}, "notes": ["A carrier's mass is the harmonic mean over directions.", "The distance to the next band is the least at one k-point, among the states within 0.1 eV of the edge.", "A density-of-states mass is that of one band with both spins which would hold as many carriers.", "The moments are held in their order, which a real crystal may have lost at 300 K. Another order, even of nearly the same energy, can halve or double a heavy mass.", "Values are capped at 50 mₑ. A heavier mass is only rough, and the interpolation's noise can make it far too light.", "These masses can depend strongly on the U, and with the same U two codes differed by a quarter in one of our tests. Real carriers in such a crystal may hop as small polarons, which are left out.", "Coordinates of k are in the reciprocal axes of the conventional cell.", "The remaining notes are on the crystal's structure and ground state.", "In our tests on oxides, the gap in r²SCAN with a U missed measured ones by 0.5 eV on average, and was about as often too wide as too narrow.", "r²SCAN+U can choose the wrong magnetic order, or give one to a crystal that really has none."], "caution": "Some of these results are doubtful; see the notes after them.", "values": {"electron_mass_mₑ": 3.9, "electron_masses_by_direction_mₑ": {"along b": 1.3, "at 8° from c": "over 50", "at 8° from the normal to the bc plane": "over 50"}, "electron_density_of_states_mass_mₑ": 5.3, "effective_density_of_conduction_states_at_300_K_per_cm3": 3.1e+20, "conduction_bottom_at": "zone-boundary point k = (0.5, 0, −0.5)", "distance_to_the_next_conduction_band_of_its_spin_eV": 0.03, "distance_to_the_conduction_bottom_of_the_other_spin_eV": 0.66, "hole_mass_mₑ": 3.5, "hole_masses_by_direction_mₑ": {"along b": 1.2, "at 2° from the normal to the bc plane": 30, "at 2° from c": "over 50"}, "hole_density_of_states_mass_mₑ": 6.4, "effective_density_of_valence_states_at_300_K_per_cm3": 4.1e+20, "valence_top_at": "zone-boundary point k = (0.5, 0, −0.5)", "distance_to_the_next_valence_band_of_its_spin_eV": 0.0, "distance_to_the_valence_top_of_the_other_spin_eV": 0.03}, "structure": {"cell": {"a": 7.563, "b": 6.343, "c": 10.166, "beta": 99.98}, "sites": [["Ca", "2e", 0.3407, 0.25, 0.8043], ["Fe", "2a", 0, 0, 0], ["Fe", "2e", 0.3504, 0.25, 0.2016], ["Fe", "2e", 0.7862, 0.25, 0.436], ["P", "2e", 0.217, 0.25, 0.4895], ["P", "2e", 0.6824, 0.25, 0.1124], ["P", "2e", 0.7359, 0.25, 0.7613], ["O", "2e", 0.0257, 0.25, 0.4085], ["O", "2e", 0.1236, 0.25, 0.093], ["O", "2e", 0.3502, 0.25, 0.3938], ["O", "2e", 0.4928, 0.25, 0.0306], ["O", "2e", 0.6387, 0.25, 0.2562], ["O", "2e", 0.7874, 0.25, 0.6238], ["O", "2e", 0.9132, 0.25, 0.8669], ["O", "4f", 0.211, 0.549, 0.9055], ["O", "4f", 0.2479, 0.0606, 0.5865], ["O", "4f", 0.3797, 0.5616, 0.213]], "relaxed_in": "r²SCAN+U (U = 2.5 eV on Fe)", "starting_structure": "a measured one from the Crystallography Open Database"}, "ground_state": {"method": "r²SCAN+U", "program": "dft", "energy_above_hull_meV_per_atom": 0, "magnetic_order": "ferrimagnetic", "kind_of_order_is_decided_in_this_method": false}, "notes_on_the_results": {"notes": ["Electrons, whose edge lies at the zone-boundary point k = (0.5, 0, −0.5): 1.32 mₑ along b, 460 at 8° from c and 550 at 8° from the normal to the bc plane, with a harmonic mean of 3.93. Their density-of-states mass, that of one band with both spins which would hold as many carriers as all their valleys do, is 5.31 mₑ. At the edge's own wavevector, the next band of its spin lies 0.10 eV higher. Among the states within 0.1 eV of the edge, that vertical distance falls to about 0.03 eV. The other spin's edge lies about 0.66 eV higher.", "Holes, whose edge lies at the zone-boundary point k = (0.5, 0, −0.5): 1.21 mₑ along b, 29.9 at 2° from the normal to the bc plane and 110 at 2° from c, with a harmonic mean of 3.46. Their density-of-states mass, that of one band with both spins which would hold as many carriers as all their valleys do, is 6.39 mₑ. At the edge's own wavevector, the next band of its spin lies 0.19 eV lower. Among the states within 0.1 eV of the edge, that vertical distance falls to zero. The other spin's edge lies about 0.03 eV lower.", "The remaining notes are on the crystal's structure and ground state.", "The magnetic order is undecided, since the lowest states are too close to rank with confidence."], "on_the_method": {"known_error": "We have no test on magnets or on bands as narrow as its electrons' and holes', whose masses depend strongly on the functional and the U, and whose real carriers often hop as small polarons."}}, "run_times": {"this_property": ["r²SCAN+U single point with band energies, 9 runs (40 atoms, 96 k-points, spin-polarised): from 45 s (bands at 1 k-point) to 2.1 min (bands at 254 k-points) on 16 vCPUs (AMD EPYC), summing to 15 min.", "BoltzTraP2, band interpolation and Boltzmann transport (40 atoms, 22 bands, 793 irreducible k-points): 32 s on 4 vCPUs (AMD EPYC).", "Together these used 4.0 vCPU-hours."]}}